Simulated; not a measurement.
{"series": "on several surfaces: first SnMe(NMe₂)₃ binds at X–H and loses NMe₂ as HNMe₂; and in this step H₂O replaces the grafted group's NMe₂ with OH, releasing HNMe₂", "what_changes": "the surface", "about": "These values are gathered from the members' own records, and the series may have further members that aren't given here. A pair of members is compared in the methods that have both. The methods disagree on it if two put it in opposite orders, each by more than any stated margin, and it's otherwise too close to tell if one is within that margin. Signs are counted likewise. A percentage is null where the mean size is within the margin. Agreement between methods doesn't show that they're right.", "quantities": [{"quantity": "the barrier from the lowest earlier minimum on the surface to the saddle, in eV", "methods_and_checks": ["Plane-wave PAW DFT on slabs in the DFT code, with no zero-point terms. A learned potential proposed the structures, r²SCAN+rVV10 converged them, and any other method is a single point on those. This sort of step missed our check against measurements. Against 4 measured apparent activation energies, of silanes with silica's OH and of water with Al–CH₃, with zero-point terms added, r²SCAN+rVV10 was off by 0.27 eV on average (31% of their mean size), and too low in 2. On the same structures the error was 0.26 eV (30%) in HSE06-D3(BJ), 0.28 eV (33%) in rev-vdW-DF2, 0.48 eV (56%) in RPBE. Of 5 differences over 0.3 eV between those cases, r²SCAN+rVV10 had the right sign in 3, and was off by 0.45 eV (55%) on average. One reference was measured in supercritical CO₂, and one is our slope through two measured rates. No barrier of a metal precursor, or on a nitride, was checked. As a rough test of energies, one molecule's ligand exchanges in r²SCAN+rVV10 released this share of a whole cycle's measured heat, which includes the film's condensation: 72% for Al₂O₃. RPBE has no dispersion term, so can put a state that dispersion binds, as it does a large adsorbed molecule, far too high. The methods' agreement is therefore also counted without it."], "members": [{"member": "amorphous InGaZnO₄ with 6.9 OH per nm²", "note": "Its own record lists a doubt. It lies at whichever site of one amorphous patch its own search chose, so a difference from another member can be that of their sites.", "r²SCAN+rVV10": 0.59, "HSE06-D3(BJ)": 0.71, "rev-vdW-DF2": 0.56, "RPBE": 0.41}, {"member": "hydroxylated bixbyite In₂O₃(111), with 3.4 bridging OH per nm²", "note": "Its own record lists a doubt. It counts from the gas bound at another site.", "r²SCAN+rVV10": 0.52, "HSE06-D3(BJ)": 0.8, "rev-vdW-DF2": 0.41, "RPBE": 0.53, "ωB97M-V": 0.65}, {"member": "hydroxylated rutile SnO₂(110), with 4.7 terminal OH and 4.7 bridging OH per nm²", "note": "The path rises with no saddle."}, {"member": "hydroxylated wurtzite ZnO(0001), with 5.6 bridging OH per nm²", "note": "Its own record lists a doubt. Its barrier is out of a deeper well, in which a bond has already changed.", "r²SCAN+rVV10": 1.15, "HSE06-D3(BJ)": 1.23, "rev-vdW-DF2": 1.32, "RPBE": 1.3}, {"member": "hydroxylated β-Ga₂O₃(010), with 5.8 terminal OH and 5.8 bridging OH per nm²", "note": "Its own record lists a doubt. It counts from a metastable form of the surface, which other members may not. It counts from the gas bound at another site.", "r²SCAN+rVV10": 0.86, "HSE06-D3(BJ)": 0.82, "rev-vdW-DF2": 0.7, "RPBE": 0.38, "ωB97M-V": 0.95}], "agreement": {"margin": 0.03, "all methods but RPBE": {"on_each_member's_sign": {"agree": 4, "disagree": 0}, "on_each_pair's_order": {"agree": 4, "disagree": 1, "too_close_to_tell": 1}}, "all methods": {"on_each_member's_sign": {"agree": 4, "disagree": 0}, "on_each_pair's_order": {"agree": 3, "disagree": 2, "too_close_to_tell": 1}}, "HSE06-D3(BJ) against r²SCAN+rVV10": {"on_each_member's_sign": {"agree": 4, "disagree": 0}, "on_each_pair's_order": {"agree": 4, "disagree": 1, "too_close_to_tell": 1}, "mean_difference": 0.11, "mean_absolute_difference_as_percent_of_the_mean_size": 16.7, "mean_absolute_difference_in_changes_between_members_as_percent_of_their_mean_size": 46.3}, "rev-vdW-DF2 against r²SCAN+rVV10": {"on_each_member's_sign": {"agree": 4, "disagree": 0}, "on_each_pair's_order": {"agree": 6, "disagree": 0}, "mean_difference": -0.0325, "mean_absolute_difference_as_percent_of_the_mean_size": 15.1, "mean_absolute_difference_in_changes_between_members_as_percent_of_their_mean_size": 49.5}, "ωB97M-V against r²SCAN+rVV10": {"on_each_member's_sign": {"agree": 2, "disagree": 0}, "on_each_pair's_order": {"agree": 1, "disagree": 0}, "mean_difference": 0.11, "mean_absolute_difference_as_percent_of_the_mean_size": 15.9, "mean_absolute_difference_in_changes_between_members_as_percent_of_their_mean_size": 11.8}, "RPBE against r²SCAN+rVV10": {"on_each_member's_sign": {"agree": 4, "disagree": 0}, "on_each_pair's_order": {"agree": 3, "disagree": 2, "too_close_to_tell": 1}, "mean_difference": -0.125, "mean_absolute_difference_as_percent_of_the_mean_size": 26.3, "mean_absolute_difference_in_changes_between_members_as_percent_of_their_mean_size": 96.3}}}, {"quantity": "the largest rise on the whole way from the reactants to the products, any desorption included, in eV", "methods_and_checks": ["Plane-wave PAW DFT on slabs in the DFT code, with no zero-point terms. A learned potential proposed the structures, r²SCAN+rVV10 converged them, and any other method is a single point on those. This sort of step missed our check against measurements. Against 4 measured apparent activation energies, of silanes with silica's OH and of water with Al–CH₃, with zero-point terms added, r²SCAN+rVV10 was off by 0.27 eV on average (31% of their mean size), and too low in 2. On the same structures the error was 0.26 eV (30%) in HSE06-D3(BJ), 0.28 eV (33%) in rev-vdW-DF2, 0.48 eV (56%) in RPBE. Of 5 differences over 0.3 eV between those cases, r²SCAN+rVV10 had the right sign in 3, and was off by 0.45 eV (55%) on average. One reference was measured in supercritical CO₂, and one is our slope through two measured rates. No barrier of a metal precursor, or on a nitride, was checked. As a rough test of energies, one molecule's ligand exchanges in r²SCAN+rVV10 released this share of a whole cycle's measured heat, which includes the film's condensation: 72% for Al₂O₃. RPBE has no dispersion term, so can put a state that dispersion binds, as it does a large adsorbed molecule, far too high. The methods' agreement is therefore also counted without it."]}, {"quantity": "the saddle's energy from the gas, in eV", "methods_and_checks": ["Plane-wave PAW DFT on slabs in the DFT code, with no zero-point terms. A learned potential proposed the structures, r²SCAN+rVV10 converged them, and any other method is a single point on those. This sort of step missed our check against measurements. Against 4 measured apparent activation energies, of silanes with silica's OH and of water with Al–CH₃, with zero-point terms added, r²SCAN+rVV10 was off by 0.27 eV on average (31% of their mean size), and too low in 2. On the same structures the error was 0.26 eV (30%) in HSE06-D3(BJ), 0.28 eV (33%) in rev-vdW-DF2, 0.48 eV (56%) in RPBE. Of 5 differences over 0.3 eV between those cases, r²SCAN+rVV10 had the right sign in 3, and was off by 0.45 eV (55%) on average. One reference was measured in supercritical CO₂, and one is our slope through two measured rates. No barrier of a metal precursor, or on a nitride, was checked. As a rough test of energies, one molecule's ligand exchanges in r²SCAN+rVV10 released this share of a whole cycle's measured heat, which includes the film's condensation: 72% for Al₂O₃. RPBE has no dispersion term, so can put a state that dispersion binds, as it does a large adsorbed molecule, far too high. The methods' agreement is therefore also counted without it."], "members": [{"member": "amorphous InGaZnO₄ with 6.9 OH per nm²", "note": "Its own record lists a doubt. It lies at whichever site of one amorphous patch its own search chose, so a difference from another member can be that of their sites.", "r²SCAN+rVV10": -0.36, "HSE06-D3(BJ)": -0.2, "rev-vdW-DF2": -0.31, "RPBE": 0.03}, {"member": "hydroxylated bixbyite In₂O₃(111), with 3.4 bridging OH per nm²", "note": "Its own record lists a doubt.", "r²SCAN+rVV10": -0.4, "HSE06-D3(BJ)": -0.12, "rev-vdW-DF2": -0.32, "RPBE": 0.33, "ωB97M-V": -0.17}, {"member": "hydroxylated rutile SnO₂(110), with 4.7 terminal OH and 4.7 bridging OH per nm²", "note": "The path rises with no saddle."}, {"member": "hydroxylated wurtzite ZnO(0001), with 5.6 bridging OH per nm²", "note": "Its own record lists a doubt. Its barrier is out of a deeper well, in which a bond has already changed.", "r²SCAN+rVV10": -0.61, "HSE06-D3(BJ)": -0.49, "rev-vdW-DF2": -0.46, "RPBE": -0.18}, {"member": "hydroxylated β-Ga₂O₃(010), with 5.8 terminal OH and 5.8 bridging OH per nm²", "note": "Its own record lists a doubt. It counts from a metastable form of the surface, which other members may not.", "r²SCAN+rVV10": -0.02, "HSE06-D3(BJ)": 0.08, "rev-vdW-DF2": 0.01, "RPBE": 0.35, "ωB97M-V": 0.16}], "agreement": {"margin": 0.03, "all methods but RPBE": {"on_each_member's_sign": {"agree": 3, "disagree": 0, "too_close_to_tell": 1}, "on_each_pair's_order": {"agree": 5, "disagree": 1}}, "all methods": {"on_each_member's_sign": {"agree": 1, "disagree": 1, "too_close_to_tell": 2}, "on_each_pair's_order": {"agree": 4, "disagree": 1, "too_close_to_tell": 1}}, "HSE06-D3(BJ) against r²SCAN+rVV10": {"on_each_member's_sign": {"agree": 3, "disagree": 0, "too_close_to_tell": 1}, "on_each_pair's_order": {"agree": 5, "disagree": 1}, "mean_difference": 0.165, "mean_absolute_difference_as_percent_of_the_mean_size": 47.5, "mean_absolute_difference_in_changes_between_members_as_percent_of_their_mean_size": 32.0}, "rev-vdW-DF2 against r²SCAN+rVV10": {"on_each_member's_sign": {"agree": 3, "disagree": 0, "too_close_to_tell": 1}, "on_each_pair's_order": {"agree": 5, "disagree": 0, "too_close_to_tell": 1}, "mean_difference": 0.0775, "mean_absolute_difference_as_percent_of_the_mean_size": 22.3, "mean_absolute_difference_in_changes_between_members_as_percent_of_their_mean_size": 21.5}, "ωB97M-V against r²SCAN+rVV10": {"on_each_member's_sign": {"agree": 1, "disagree": 0, "too_close_to_tell": 1}, "on_each_pair's_order": {"agree": 1, "disagree": 0}, "mean_difference": 0.205, "mean_absolute_difference_as_percent_of_the_mean_size": 97.6, "mean_absolute_difference_in_changes_between_members_as_percent_of_their_mean_size": 13.2}, "RPBE against r²SCAN+rVV10": {"on_each_member's_sign": {"agree": 1, "disagree": 1, "too_close_to_tell": 2}, "on_each_pair's_order": {"agree": 4, "disagree": 1, "too_close_to_tell": 1}, "mean_difference": 0.48, "mean_absolute_difference_as_percent_of_the_mean_size": 138.1, "mean_absolute_difference_in_changes_between_members_as_percent_of_their_mean_size": 61.9}}}, {"quantity": "the adsorption energy, in eV", "methods_and_checks": ["Plane-wave PAW DFT on slabs in the DFT code, with no zero-point terms. A learned potential proposed the structures, r²SCAN+rVV10 converged them, and any other method is a single point on those. This sort of step missed our check against measurements. Against 4 measured apparent activation energies, of silanes with silica's OH and of water with Al–CH₃, with zero-point terms added, r²SCAN+rVV10 was off by 0.27 eV on average (31% of their mean size), and too low in 2. On the same structures the error was 0.26 eV (30%) in HSE06-D3(BJ), 0.28 eV (33%) in rev-vdW-DF2, 0.48 eV (56%) in RPBE. Of 5 differences over 0.3 eV between those cases, r²SCAN+rVV10 had the right sign in 3, and was off by 0.45 eV (55%) on average. One reference was measured in supercritical CO₂, and one is our slope through two measured rates. No barrier of a metal precursor, or on a nitride, was checked. As a rough test of energies, one molecule's ligand exchanges in r²SCAN+rVV10 released this share of a whole cycle's measured heat, which includes the film's condensation: 72% for Al₂O₃. RPBE has no dispersion term, so can put a state that dispersion binds, as it does a large adsorbed molecule, far too high. The methods' agreement is therefore also counted without it."]}, {"quantity": "the reaction energy, in eV", "methods_and_checks": ["Plane-wave PAW DFT on slabs in the DFT code, with no zero-point terms. A learned potential proposed the structures, r²SCAN+rVV10 converged them, and any other method is a single point on those. This sort of step missed our check against measurements. Against 4 measured apparent activation energies, of silanes with silica's OH and of water with Al–CH₃, with zero-point terms added, r²SCAN+rVV10 was off by 0.27 eV on average (31% of their mean size), and too low in 2. On the same structures the error was 0.26 eV (30%) in HSE06-D3(BJ), 0.28 eV (33%) in rev-vdW-DF2, 0.48 eV (56%) in RPBE. Of 5 differences over 0.3 eV between those cases, r²SCAN+rVV10 had the right sign in 3, and was off by 0.45 eV (55%) on average. One reference was measured in supercritical CO₂, and one is our slope through two measured rates. No barrier of a metal precursor, or on a nitride, was checked. As a rough test of energies, one molecule's ligand exchanges in r²SCAN+rVV10 released this share of a whole cycle's measured heat, which includes the film's condensation: 72% for Al₂O₃. RPBE has no dispersion term, so can put a state that dispersion binds, as it does a large adsorbed molecule, far too high. The methods' agreement is therefore also counted without it."]}]}